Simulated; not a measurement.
{"molecule": "PtOCl2", "what": "The cross section and rate for the ionisation of dichlorooxoplatinum by electrons, with its polarisability, in the gas", "formula": "Cl2OPt", "about": "Each species is calculated as one molecule in vacuum, in its lowest form found. Molecules are chosen to fill series, and some have never been made.", "series": ["The ions of MOCl2, in the gas", "The ions of Pt(O)X2, in the gas", "The ions of PtOClₙ, in the gas"], "method": {"structure": "The lowest form found of the neutral, a triplet, from starts that the learned potential OrbMol-v2 proposed. It was relaxed in ωB97X-D3(BJ), in PySCF.", "cross_section": "The binary-encounter-Bethe (BEB) model of Kim and Rudd (Phys. Rev. A 50, 3954), a formula with no fitted constant, on the binding and kinetic energies of Hartree–Fock orbitals from PySCF 2.15.1. Those are in def2-TZVP. The level with the largest share (90%) of the orbital that ωB97X-D3(BJ)'s ion lacks is moved to ωB97M-V's vertical ionisation energy, as is any that lies above that, and the others keep Hartree–Fock's energies, which are often too deep. The rates depend strongly on those levels, so they're rougher than the peak. It's the total over all the ions that a collision gives, but leaves out excitation followed by autoionisation. Orbitals of like energies are listed together. Atoms beyond Ne have that basis uncontracted, and SBKJC core potentials, after Huo and Kim (Chem. Phys. Lett. 319, 576). Ionisation from those cores is left out.", "on_G₀W₀'s_levels": "The same sum, on ωB97X-D3(BJ)'s orbitals in that basis, with their binding energies from PySCF's G₀W₀ (density-fitted, by analytic continuation), and with no level moved. Each estimates a band of the photoelectron spectrum, without spin–orbit coupling, though beyond about 20 eV a real band often breaks up into satellites. Levels that DFT puts deeper than 40 eV only keep DFT's energies, and are marked so. A level's make-up is Löwdin's, in the free atoms' orbitals. Each spin has levels of its own, which only roughly stand for the ion's multiplets.", "dipole_and_polarisability": "ωB97M-V without its VV10 term, in PySCF, with all electrons in x2c-TZVPPall and diffuse functions. The polarisability is the electronic part alone, from the dipole in small static fields."}, "checks_against_measurements": ["On 1 measured peak cross section of a transition metal's compound, BEB on Hartree–Fock's levels is off by 0.30 Å² (2.0%), but that is too few to judge. BEB on G₀W₀'s levels is off by 9.7%.", "The rates, and the cross sections away from the peak, aren't checked.", "On 23 measured first photoelectron bands of transition metals' compounds (mostly closed shells), G₀W₀ is off by a mean of 0.25 eV (2.6%) and at most 0.7 eV, which passes the limit of 5% that was set beforehand. Their deeper levels aren't checked.", "On 16 measured polarisabilities (of hydrides, halides, three metallocenes and OsO4), ωB97M-V is off by a mean of 0.31 Å³ (3.6%), which passes the limit of 6% that was set beforehand, as do its trends. It had no case like this one, so this counts as unchecked."], "doubts": ["Some of these results are doubtful; see the notes after them."], "vertical_ionisation_energy_eV": {"ωB97M-V": 10.65, "PBE0-D3(BJ)": 10.42, "r²SCAN-D4": 10.15, "B2GP-PLYP-D3(BJ)": 10.59, "CCSD(T)": 10.42}, "Hartree–Fock_orbitals_[binding_eV,kinetic_eV,electrons]": [[11.6, 38.3, 1], [11.9, 38.3, 2, "moved to the ionisation energy"], [12.3, 31.7, 1], [13.0, 24.0, 1], [13.0, 27.7, 2], [13.1, 32.5, 1], [13.1, 38.5, 1], [13.5, 29.9, 2], [13.7, 42.5, 1], [15.4, 69.8, 1], [15.7, 58.8, 1], [16.3, 51.9, 1], [16.5, 45.4, 1], [16.7, 38.6, 1], [16.8, 54.7, 1], [16.9, 63.5, 1], [17.2, 38.9, 1], [18.2, 65.2, 1], [20.1, 68.5, 1], [21.6, 64.2, 2], [29.5, 15.8, 3], [30.0, 15.6, 1], [34.4, 78.2, 1], [40.1, 86.7, 1], [74.5, 64.0, 4], [76.5, 64.1, 2], [125.3, 49.2, 2], [564.0, 794.7, 2]], "BEB_cross_section_Å²": {"12 eV": 0.154, "15 eV": 1.2, "20 eV": 3.7, "30 eV": 7.46, "50 eV": 10.8, "70 eV": 11.7, "100 eV": 11.6, "200 eV": 9.46, "500 eV": 5.7, "1000 eV": 3.5}, "its_peak": {"eV": 80, "Å²": 11.7}, "BEB_rate_coefficient_for_Maxwellian_electrons_m³_per_s": {"kT = 2 eV": {"value": 1.7e-16, "with_the_methods'_highest_and_lowest_ionisation_energies": [1.7e-16, 1.9e-16]}, "kT = 3 eV": {"value": 1.7e-15, "with_the_methods'_highest_and_lowest_ionisation_energies": [1.7e-15, 1.8e-15]}, "kT = 5 eV": {"value": 1.3e-14, "with_the_methods'_highest_and_lowest_ionisation_energies": [1.3e-14, 1.3e-14]}, "kT = 10 eV": {"value": 7.4e-14, "with_the_methods'_highest_and_lowest_ionisation_energies": [7.4e-14, 7.5e-14]}}, "on_G₀W₀'s_levels": {"G₀W₀_levels_[binding_eV,kinetic_eV,electrons,make-up]": [[10.5, 41.4, 1, "72% Cl 3p, 27% Pt 5d"], [10.5, 52.0, 1, "60% Cl 3p, 28% Pt 5d"], [10.9, 40.1, 1, "75% Cl 3p, 25% Pt 5d"], [11.7, 32.6, 1, "81% Cl 3p"], [11.7, 45.7, 1, "62% Cl 3p, 23% Pt 5d"], [11.8, 50.4, 1, "59% Pt 5d"], [12.2, 29.2, 1, "91% Cl 3p"], [12.2, 48.2, 1, "52% Pt 5d, 25% Cl 3p"], [12.3, 24.0, 2, "92% Cl 3p"], [12.6, 28.0, 1, "80% Cl 3p"], [12.8, 53.2, 1, "37% Cl 3p, 35% Pt 5d"], [12.9, 30.1, 1, "82% Cl 3p"], [14.0, 48.0, 1, "72% Pt 5d, 28% Cl 3p"], [14.0, 51.5, 1, "43% O 2p, 41% Cl 3p"], [14.4, 49.9, 1, "75% Pt 5d, 25% Cl 3p"], [14.5, 56.7, 1, "62% Pt 5d, 36% O 2p"], [15.3, 40.0, 1, "47% Cl 3p, 30% Pt 5d"], [15.6, 49.2, 1, "56% Pt 5d, 26% O 2p"], [15.7, 37.9, 1, "51% Cl 3p, 32% Pt 5d"], [16.3, 63.5, 1, "44% O 2p, 37% Pt 5d"], [16.8, 62.2, 1, "58% O 2p, 41% Pt 5d"], [17.2, 57.4, 1, "54% Pt 5d, 38% O 2p"], [17.3, 67.4, 1, "54% O 2p, 34% Pt 5d"], [25.2, 16.0, 3, "93% Cl 3s"], [25.5, 15.9, 1, "84% Cl 3s"], [29.8, 80.7, 1, "83% O 2s"], [32.1, 84.9, 1, "86% O 2s"], [66.5, 64.8, 3, "100% Pt 5p", "DFT's"], [68.0, 64.4, 3, "98% Pt 5p", "DFT's"], [113.2, 50.3, 2, "99% Pt 5s", "DFT's"], [526.8, 794.0, 2, "100% O 1s", "DFT's"]], "BEB_cross_section_Å²": {"12 eV": 0.222, "15 eV": 1.76, "20 eV": 4.9, "30 eV": 9.21, "50 eV": 12.8, "70 eV": 13.6, "100 eV": 13.4, "200 eV": 10.8, "500 eV": 6.47, "1000 eV": 3.95}, "its_peak": {"eV": 77, "Å²": 13.7}, "BEB_rate_coefficient_for_Maxwellian_electrons_m³_per_s": {"kT = 2 eV": 2.4e-16, "kT = 3 eV": 2.3e-15, "kT = 5 eV": 1.7e-14, "kT = 10 eV": 9.2e-14}, "agreement": "Its first level, at 10.51 eV, is 1% below ωB97M-V's vertical ionisation energy. Its peak is 17% above that on Hartree–Fock's levels, and its rate at kT = 3 eV is 39% above theirs."}, "in_ωB97M-V": {"dipole_moment_D": 0.19, "mean_polarisability_Å³": 10.9}, "atoms_in_ωB97X-D3(BJ)_Å": "Pt 0.000 0.000 0.000; O 1.456 -0.557 0.721; Cl -0.274 -1.223 -1.843; Cl -0.766 1.621 1.325", "notes_on_the_results": {"doubts": ["The methods disagree on the spin of PtOCl2: the singlet is lower in B2GP-PLYP-D3(BJ), by up to 0.18 eV. The relaxed PtOCl2 is taken as the triplet in every method.", "In ωB97M-V, PtOCl2⁺ at the neutral's structure is a mixture of spins (⟨S²⟩ is 0.97, against 0.75 for a pure doublet), and no energy is corrected for that.", "The run of PtOCl2⁺ at the neutral's structure with spin–orbit coupling didn't converge in its own spin, so its values lack that shift."]}, "run_times": ["ωB97X-D3(BJ) relaxations of a neutral species, with its vibrations, and its single points in four functionals and with spin–orbit coupling, and its ions at that structure, its Hartree–Fock orbitals and its dipole in small fields, in PySCF (4 atoms): 1,686 s on 4 vCPUs (AMD EPYC).", "ωB97X-D3(BJ) single points of a neutral and its cation, with the neutral's Hartree–Fock orbitals and G0W0 levels, in PySCF (4 atoms): 77 s on 4 vCPUs (AMD EPYC)."]}